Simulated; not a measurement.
{"formula": "BaO", "space_group": "Fm-3m", "property": "phonon-limited carrier mobility", "of": {"carriers": "holes"}, "method": {"name": "Iterated Boltzmann equation with all phonons and electron–phonon matrix elements in PBEsol at the structure given, dipoles and quadrupoles included, on bands that our own script fitted to HSE06's, with spin–orbit coupling in the bands but not in the permittivities", "program": "ABINIT 10.8.3, and our DFT code for HSE06's bands", "known_error": "It leaves out defects, dopants, polarons and two-phonon scattering, and in our tests ten mobilities of crystals without oxygen came out 0.7 to 3.2 times those measured, and those of KTaO₃'s and anatase's electrons, which lie in bands of d states, five and eight times."}, "notes": ["The remaining notes are on the crystal's structure and ground state.", "The gap in r²SCAN is typically 20 to 30% too narrow, by our tests."], "caution": "Some of these results are doubtful; see the notes after them.", "values": {"drift_mobility_300K_cm2_per_V_s": 11, "weighted_mobility_300K_cm2_per_V_s": 64, "diffusion_coefficient_300K_cm2_per_s": 0.28, "momentum_relaxation_time_300K_fs": 6.8, "acoustic_branches_share_of_resistance_to_nearest_5_percent": 5, "conductivity_mass_300K_in_electron_masses": 1.0, "density_of_states_mass_of_all_valleys_300K_in_electron_masses": 3.1, "effective_density_of_states_300K_1e19_per_cm3": 14, "modelled_seebeck_coefficient_at_1e18_per_cm3_300K_microvolt_per_K": 590, "modelled_highest_power_factor_300K_microwatt_per_cm_K2": 6.8, "electronic_permittivity": 3.7, "static_permittivity": null, "highest_phonon_energy_meV": 50}, "structure": {"cell": {"a": 5.544}, "sites": [["Ba", "4a", 0, 0, 0], ["O", "4b", 0.5, 0.5, 0.5]], "relaxed_in": "r²SCAN", "starting_structure": "a measured one from the Crystallography Open Database"}, "measured": ["The measured static permittivity is 34, from 248 to 333 K, by dielectric measurement (quoted by Young and Frederikse, Journal of Physical and Chemical Reference Data, 1973).", "The measured electronic permittivity is 3.83 (quoted on the web site homepages.ucl.ac.uk).", "A static permittivity can change greatly with temperature where a phonon is soft."], "ground_state": {"method": "r²SCAN", "program": "our DFT code", "energy_above_hull_meV_per_atom": 0, "magnetic_order": "none"}, "notes_on_the_results": {"notes": ["The power factor isn't converged with the carriers' mesh of wavevectors.", "The holes lie in three valleys at X. The band's next maximum is 0.48 eV further from the gap, in one valley at Γ.", "The permittivities are PBEsol's, with its gap widened by 1.36 eV, as much as HSE06 widens it between PBEsol's edges. 1/ε∞ − 1/ε₀, together with the polar phonons' energy, sets how strongly those of long wavelength scatter. At shorter wavelengths the scattering keeps more of PBEsol's own screening.", "The Seebeck coefficient and the power factor are from a model with these carriers alone, in which the conductivity is a power of the energy, fitted to the Boltzmann equation's solution. The power factor is the highest within the doping that the model covers, at about 10²⁰ per cm³. The model leaves out scattering by dopants, screening by their carriers, and phonon drag. In our tests on 19 samples of seven crystals, within the doping that it covers, it gave 0.3 to 1.4 times the measured Seebeck coefficients, and typically 0.8 times. It gave 1.2 to 6 times four measured power factors. Whether a crystal with so wide a gap can be doped that far isn't calculated. With a third as many wavevectors the power factor is 84% higher, so it isn't converged and is probably too high.", "With PBEsol's own bands (conductivity mass 1.1 mₑ) and electronic permittivity (4.2), the mobility would be about the same. With a third as many wavevectors for the carriers, the mobility is 19% higher, so a finer mesh would probably lower it further.", "The Fröhlich coupling constant is roughly 4, by the highest phonon alone, so the holes are polarons that are heavier than their bands say, and these lowest-order rates of scattering are rough.", "The static permittivity comes out at about 160, and is too unsure to be among the values.", "So large a static permittivity rests on soft harmonic phonons, in a functional that didn't relax the structure, and may be far off. Seven such crystals got 0.5 to 4.7 times their measured values, and typically 1.2 times."]}, "run_times": {"this_property": ["ABINIT, PBEsol search for band valleys with its ground state (2 atoms, bands with spin–orbit coupling): 2.4 min on 32 vCPUs (AMD EPYC).", "ABINIT, PBEsol DFPT electron–phonon coupling with its ground state and iterative Boltzmann mobilities (2 atoms, 4×4×4 q-mesh, k-meshes up to 26×26×26 near the band edge, bands with spin–orbit coupling): 15 min on 32 vCPUs (AMD EPYC)."]}}